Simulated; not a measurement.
{"formula": "Sc2Se", "space_group": "Cmcm", "property": "optical response and colour of a metal", "method": {"name": "r²SCAN", "program": "dft", "known_error": "In our tests on 21 metals, its reflectance near 633 nm missed the measured one by 4 percentage points in the median, but by 19 to 28 in copper, TiN and AuAl₂, and in an earlier test by 38 in VN."}, "notes": ["The spectrum is that of independent particles, without local fields or spin–orbit coupling. The free electrons' damping isn't calculated, but taken as 0.1 eV. The transitions between bands are smeared by 0.1 eV, and their lifetimes, which would smooth peaks and dips, are left out.", "A reflectance is a flat surface's at normal incidence, and the colour is that of its mirror reflection in daylight. They and ε are means over polarisations. The film is free-standing and has that mean ε, and the sunlight is AM1.5G. The sphere is far smaller than the wavelength, and a value for a range is a mean over photon energy.", "The lowest plasmon is taken as the first energy at which ε₁ rises through zero with an ε₂ under 2, or under 5 if that zero is sharp. The strongest peak of energy loss can lie far higher. Over 8 eV ε₁ often grazes zero, so the plasmon can be many eV wide, and another zero could have counted. Its energy hasn't been tested against measurement."], "caution": "The crystal's structure or ground state is in some doubt; see the notes after the results.", "structure": {"cell": {"a": 3.615, "b": 13.735, "c": 5.441}, "sites": [["Sc", "4c", 0, 0.0537, 0.25], ["Sc", "4c", 0, 0.3474, 0.25], ["Se", "4c", 0, 0.697, 0.25]], "relaxed_in": "r²SCAN", "starting_structure": "a calculated one from the Alexandria database"}, "values": {"unscreened_plasma_energy_of_free_electrons_eV": 2.43, "least_unscreened_plasma_energy_over_polarisations_eV": 1.57, "polarisation_of_plasmon_and_onset": "along b", "lowest_plasmon_eV": 16.38, "interband_onset_eV": null, "reflectance_percent": {"450 nm": 31, "550 nm": 42, "633 nm": 44, "650 nm": 44}, "permittivity_at_633_nm": {"ε1": 2.8, "ε2": 14}, "interband_ε2": {"0.5 eV": 22, "0.75 eV": 19, "1 eV": 15, "1.25 eV": 14, "1.5 eV": 15, "2 eV": 13, "3 eV": 7.0, "5 eV": 6.5}, "colour_CIELAB": {"L*": 71, "a*": -1, "b*": 12, "C*": 12}, "sunlight_absorbed_by_an_opaque_piece_percent": 57, "daylight_through_a_10_nm_film_percent": 38, "width_of_hyperbolic_range_eV": 0.0, "absorption_of_a_small_sphere_in_water_um2_per_um3": {"400 to 700 nm": 20, "700 to 1350 nm": 6.7}, "mean_interband_ε2_from_800_to_2500_nm": 16}, "ground_state": {"method": "r²SCAN", "program": "dft", "energy_above_hull_meV_per_atom": 59, "magnetic_order": "none"}, "notes_on_the_results": {"notes": ["The free electrons' plasma energy is 2.43 eV (2.4 along a, 3.1 along b and 1.6 along c). The plasmon is given for light polarised along b, where the crystal conducts best. That polarisation's ε₁ first rises through zero at 0.58 eV, but with an ε₂ of 20 that is too damped to count as a plasmon. The lowest zero that is sharp, or has little loss, is the plasmon at 16.38 eV.", "Up to 8 eV, the mean ε₂ of the transitions between bands has local peaks of 22 at 0.5 eV, 8.9 at 3.9 eV and 7.4 at 6.3 eV. For light polarised along b, the ε₂ of the transitions between bands is already over 1 at 0.3 eV, the lowest energy that is looked at, so no onset is given. A clear window, in which it stays under 1 just above the plasmon, is looked for only where the plasmon lies under 5 eV.", "At 633 nm, by axis, ε is 3.4 + 14i along a, −0.25 + 13i along b and 5.4 + 14i along c. Depending on the polarisation, it reflects 44% along a, 47% along b and 43% along c, a contrast of 4 points.", "The absorption of a small sphere of it in water has no strong, clear peak between 0.5 and 5 eV, but rises to 54 μm² per μm³ by 5 eV. The sphere's plasmon needs ε₁ near −3.5 and a small ε₂.", "From 6.29 eV to 7.30 eV, ε₁ is negative for one polarisation and positive for another, and that is the widest of several such stretches. But to count as hyperbolic it has to be larger in size than ε₂ in both, and no such range is 0.05 eV wide. Within that stretch it comes nearest at 6.72 eV, where ε is −0.09 + 6.7i along a, 1.0 + 6.2i along b and −1.6 + 5.2i along c.", "The remaining notes are on the crystal's structure and ground state.", "Another structure of this formula, one built by analogy with a form of Sc₂Te, in space group Pnma, lies 34 meV per atom below the crystal."]}, "run_times": {"this_property": ["r²SCAN single point with independent-particle optics (6 atoms, 480 k-points, 59 empty bands, k·p interpolation between the k-points): 11 min on 4 vCPUs (AMD EPYC)."]}}